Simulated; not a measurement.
{"formula": "ScAlGe2", "space_group": "P4/mmm", "property": "orbital make-up of the electronic states", "method": {"name": "r²SCAN, with Löwdin's projections of the states", "program": "our DFT code", "known_error": "In our tests on 61 crystals, our DFT code and VASP agreed within 0.05 eV on a centre and 1 point on a share nine times in ten, but another choice of orbitals often changes a share by 10 to 60% of itself, and typically moves a centre by 0.1 eV, or by 0.3 for an early metal's d and 0.7 for a metal's p."}, "notes": ["Our DFT code projects the states on free atoms' orbitals, made orthogonal by Löwdin's method, and our own script averages over energy, so counts and shares are approximate.", "A shell's centre is the mean energy of the middle 80% of its filled states, over all its element's atoms, and its marks are the means around their 10% and 90% points. Its count includes its share of the bonds, so a formally empty shell has one too.", "Energies are from the Fermi level, and states are counted down to −17 eV. A shell may have gaps between its marks, so its centre is a mean and needn't be a level. Weight in a distant band can pull a mark far out, and the centre too.", "Densities of states are of both spins, and are converged to about 5%, except beside narrow peaks and in dips. Those at the Fermi level are averaged over about 0.1 eV, so beside a steep edge they take in its tail.", "The rest of the states lies in shells that aren't named, such as most elements' outer s, or in no orbital, as between the atoms. Most metals' empty p shells aren't projected on, so their neighbours' counts and shares take in part of that weight.", "The d shell of Sc is wide enough to take in part of the neighbours' states, so its weight in the filled states and at the Fermi level can be too high."], "values": {"filled_shells": {"Sc 3d": {"electrons_per_atom": 2.1, "centre_eV": -2.71, "lower_mark_eV": -7.4, "upper_mark_eV": -0.5}, "Al 3p": {"electrons_per_atom": 2.0, "centre_eV": -4.84, "lower_mark_eV": -10.7, "upper_mark_eV": -0.9}, "Ge 4s": {"electrons_per_atom": 1.5, "centre_eV": -8.43, "lower_mark_eV": -11.5, "upper_mark_eV": -2.3}, "Ge 4p": {"electrons_per_atom": 2.7, "centre_eV": -3.8, "lower_mark_eV": -8.1, "upper_mark_eV": -1.0}}, "states_at_the_fermi_level_per_eV_per_atom": 0.45, "mean_states_per_eV_per_atom_in_ranges_from_the_fermi_level": {"−1.5 to 0 eV": 0.37, "−0.3 to 0 eV": 0.39, "0 to 0.3 eV": 0.44, "0 to 1.5 eV": 0.55}, "shares_at_the_fermi_level_percent": {"Ge 4p": 38, "Sc 3d": 32, "Al 3p": 11, "Ge 4s": 9, "the rest": 10}, "states_at_the_fermi_level_per_eV_per_atom_of_its_element": {"Sc 3d": 0.58, "Al 3p": 0.2, "Ge 4s": 0.082, "Ge 4p": 0.35}}, "structure": {"cell": {"a": 4.257, "c": 3.871}, "sites": [["Sc", "1a", 0, 0, 0], ["Al", "1c", 0.5, 0.5, 0], ["Ge", "2e", 0, 0.5, 0.5]], "relaxed_in": "r²SCAN", "starting_structure": "a calculated one from the Alexandria database"}, "ground_state": {"method": "r²SCAN", "program": "our DFT code", "energy_above_hull_meV_per_atom": 136, "magnetic_order": "none"}, "notes_on_the_results": {"notes": ["Within 1.5 eV of the Fermi level the density of states, per eV and atom and averaged over about 0.1 eV, is highest (0.89) at the upper end of that range. Within 1.5 eV of the Fermi level it is lowest (0.29) at −0.40 eV."]}, "run_times": {"this_property": ["Our DFT code, r²SCAN single point with density of states (4 atoms, 576 k-points, 4,352-point k-mesh for the density of states): 26 s on 4 vCPUs (Intel Xeon)."]}}